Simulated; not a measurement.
{"formula": "Cs2K3NpO6", "space_group": "C2/m", "property": "Mössbauer parameters", "of": {"nucleus": "237Np"}, "method": {"name": "r²SCAN", "program": "dft", "known_error": "In our tests its isomer shifts missed 6 measured ones by 6 mm/s on average, of a range of 92."}, "notes": ["The parameters are for atoms at rest. They are calculated with harder PAW data than usual. Velocities are for the γ ray of 59.54 keV. The coupling is eQVzz, for the ground level's tabulated quadrupole moment Q of +3886 mb (Stone, IAEA, INDC(NDS)-0833, 2021).", "The isomer shift is against NpAl₂, from the density at the nucleus by a straight line that is fitted to the measured shifts of 6 sites. So few sites, of which only one is in a metal, make the known error itself unsure. The one of Np(VI) was missed by 16 mm/s when it was left out of the fit. We haven't compared this nucleus's calculated couplings with measured ones.", "Spin–orbit coupling is left out, which can move the gradients at and beside Np. In our tests it moved some heavy elements' by next to nothing, and Bi's in Bi₂Se₃ by over half.", "The remaining notes are on the crystal's structure and ground state.", "Where empty 5f levels set the gap, that in r²SCAN can be far narrower than a hybrid functional's, and we haven't tested it against measurement.", "With spin–orbit coupling a gap in r²SCAN is usually too narrow, so it needn't be nearer the real one than the gap without."], "values": {"sites": {"Np": {"isomer_shift_mm_per_s": -80, "quadrupole_coupling_mm_per_s": -13.79, "Vzz_1e21_V_per_m2": -7.05, "asymmetry": 0.32, "Vzz_axis": "at 70° to its shortest bond (to O)"}}}, "structure": {"cell": {"a": 7.01, "b": 12.246, "c": 6.375, "beta": 112.76}, "sites": [["Cs", "4g", 0, 0.1693, 0], ["K", "2c", 0, 0, 0.5], ["K", "4h", 0, 0.3495, 0.5], ["Np", "2b", 0, 0.5, 0], ["O", "4i", 0.326, 0, 0.189], ["O", "8j", 0.1847, 0.3832, 0.209]], "relaxed_in": "r²SCAN", "starting_structure": "a calculated one from the Alexandria database"}, "ground_state": {"method": "r²SCAN", "program": "dft", "energy_above_hull_meV_per_atom": 30, "magnetic_order": "none"}, "run_times": {"this_property": ["r²SCAN single point with electric field gradients (12 atoms, 162 k-points, 800 eV cutoff): 1.7 min on 4 vCPUs (Intel Xeon)."]}}